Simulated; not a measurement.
{"step": "CH2C* → CHC* + H*", "face": "NiAl(100)", "about": "Part of a network of reactions for the thermal atomic layer deposition of NiAl on itself. The slab was cut from the crystal at rev-vdW-DF2's lattice (a = 2.881 Å), and is 8.6 Å thick, with its lowest 57% of atoms held and Al outermost. In rev-vdW-DF2 its surface energy is 26% above that of the lowest face that was tried, (110), at chemical potentials midway between those of the film's equilibria with its two neighbouring solids. In rev-vdW-DF2's tests of this slab with Cl, CO and an adatom, a finer k-mesh than the energies' moved an energy of adsorption by up to 0.02 eV (1.4%), a wider cell (where the site was the same) by 0.007 eV (0.4%), and more held layers by 0.03 eV (1.9%), where the percentages are of those energies' mean size.", "method": "Plane-wave PAW DFT in our DFT code. rev-vdW-DF2 made the structures and vibrations, from starts that learned potentials proposed, and r²SCAN+rVV10, optB88-vdW and RPBE are single points on those structures. optB88-vdW is close kin to rev-vdW-DF2, so their agreement shows little, and RPBE has no dispersion, so it binds large fragments too weakly. A star marks what is adsorbed. Each fragment is alone in its cell on a clean face, where a film that grows is crowded and rough. Energies are electronic, with no zero-point energy unless they say so. The slab is Al48Ni36, with its lowest 48 atoms held, in a cell of 1.00 nm² by 25 Å, with a dipole correction. Its k-mesh is 2×2 shifted for structures and 3×3 shifted for energies, which are extrapolated from a Gaussian smearing of 0.2 eV. Each energy had a search for lower electronic states. rev-vdW-DF2's also tested for a magnet, and the other methods have spin only where it found one. Wavenumbers are with the slab held still, so by the reduced mass the stretch of a bond to one of its atoms is too low, by up to about half where that atom is much the lighter. Reactants and products are each at their lowest found, and apart, from runs that aren't among those timed here. Atoms count as bonded within 1.22 times the sum of their covalent radii plus 0.1 Å, and hollows of different stacking aren't told apart.", "search": "The learned potential PET-MAD began 18 scans and 40 guesses with the bonds half made, and refined the lowest, which it also tried at 24 other places. Another learned potential climbed from 32 copies of the lowest tops. DFT tried 1 of the lowest paths, and a lower one may exist. Moves between sites and conformers are taken to be faster than the step. One calculator jumped between all these structures, which is the likely cause of any warning on its trajectory's energy.", "known_errors": ["Against 15 barriers of small molecules on Ru, Rh, Ir and NiAl, derived from measurements (three are those of functionals that match molecular beams, one of them RPBE), the mean absolute error was 0.41 eV (46% of the mean size) in rev-vdW-DF2, 0.50 (55%) in r²SCAN+rVV10, 0.35 (39%) in optB88-vdW and 0.16 (18%) in RPBE. On average rev-vdW-DF2 put the 7 from the gas 0.56 eV (77%) too low, the 5 splittings on the surface 0.29 eV (31%) too low and the 3 recombinations 0.28 eV (22%) too high. In rev-vdW-DF2, 29 differences between them of over 0.2 eV (0.87 on average) were 58% off, and 86% had the right sign. So rev-vdW-DF2 missed our pass mark (0.2 eV and 25%, with differences under 50% off and 85% right in sign). RPBE met it. Trends between faces are barely tested. No measured case had a halogen, a precursor or a large ligand, or was on Mo or a silicide.", "A random 162 steps were searched again on PET-MAD alone, about three times as hard and from another seed. In rev-vdW-DF2 its top was over 0.1 eV lower (about 14% of a typical barrier) in 24, and that much higher in 11. Only 10 of the lower ones were converged saddles that lead to the products, and those were at most 0.5 eV lower.", "As a test of the program alone, VASP made r²SCAN+rVV10 single points on the same structures for 1099 steps of smaller fragments without spin. Its barriers differed from our DFT code's by a mean 0.004 eV (0.6% of their mean size), and by at most 0.03."], "outcome": "The top is a saddle that was converged on DFT's forces, with a negative curvature along its mode. DFT relaxations from its two sides gave the structures before and after it. Those could stop at 0.05 eV/Å, so either may be a shelf and no true minimum.", "top_above_the_reactants_eV": {"rev-vdW-DF2": 0.9, "r²SCAN+rVV10": 0.95, "optB88-vdW": 0.88, "RPBE": 1.01, "range": "0.13 eV, 14% of their mean size (0.07 eV without RPBE)"}, "reaction_energy_eV": {"rev-vdW-DF2": -0.05, "r²SCAN+rVV10": 0.01, "optB88-vdW": -0.11, "RPBE": 0.05, "range": "0.16 eV, of values near zero (0.12 eV without RPBE)", "signs": "differ, but only by RPBE's"}, "rates": {"about": "By transition-state theory, at kT/h over the highest in free energy of the top and the two sides, with no tunnelling, diffusion or count of equivalent paths. Where two fragments meet, a constant is per site, and is to be multiplied by both coverages. The adsorbate's atoms vibrate harmonically on a rigid slab, with imaginary modes and those under 50 cm⁻¹ raised to that, which understates the entropy of what is loosely bound.", "°C": [200, 300, 400], "forward": {"rev-vdW-DF2_zero_point_change_to_the_top_eV": -0.14, "rev-vdW-DF2_prefactor_over_the_top_at_300_°C_per_s": "7.8e+12", "log10_rate_constant_per_s": {"rev-vdW-DF2": [4.8, 6.2, 7.3], "r²SCAN+rVV10": [4.3, 5.8, 6.9], "optB88-vdW": [5.0, 6.4, 7.4], "RPBE": [3.6, 5.3, 6.4], "range": [1.4, 1.1, 1.0], "range_without_RPBE": [0.7, 0.6, 0.5]}}, "backward": {"rev-vdW-DF2_zero_point_change_to_the_top_eV": 0.0, "rev-vdW-DF2_prefactor_over_the_top_at_300_°C_per_s": "8.1e+12", "log10_rate_constant_per_s": {"rev-vdW-DF2": [2.9, 4.6, 5.9], "r²SCAN+rVV10": [2.9, 4.7, 5.9], "optB88-vdW": [2.4, 4.2, 5.6], "RPBE": [2.7, 4.5, 5.7], "range": [0.5, 0.5, 0.3], "range_without_RPBE": [0.5, 0.5, 0.3]}}}, "in_rev-vdW-DF2": {"apart": {"CH2C*": "C to 4 Al and 1 Ni; C to 1 Al", "CHC*": "C to 4 Al and 1 Ni; C to 2 Al", "H*": "H to 1 Al"}, "along_the_path": {"before": {"eV_against_the_top_on_the_structures_mesh": -0.91, "parting_C2–H3_Å": 1.1, "bonded": "C to 4 Al and 1 Ni; C to 1 Al"}, "top": {"eV_against_the_top_on_the_structures_mesh": 0.0, "parting_C2–H3_Å": 1.84, "bonded": "C to 3 Al and 1 Ni; C to 2 Al; H to 1 Al"}, "after": {"eV_against_the_top_on_the_structures_mesh": -0.37, "parting_C2–H3_Å": 3.15, "bonded": "C to 4 Al and 1 Ni; C to 2 Al; H to 1 Al"}}, "at_the_top": {"bonds_to_the_slab_Å": {"C1–Al(s)": [1.95, 1.99, 2.52], "C1–Ni(s)": [2.27], "C2–Al(s)": [2.02, 2.47], "H3–Al(s)": [1.65]}, "own_bonds_Å": {"C1–C2": 1.41, "C2–H4": 1.1}, "bader_charge_e": -2.65, "bader_charges_e": {"C1": -1.5, "C2": -0.66, "H3": -0.55, "H4": 0.07}, "work_function_eV": {"clean": 4.22, "with_it": 4.18}, "d_band_centre_of_the_bonded_atoms_when_clean_eV": -1.98, "largest_move_of_a_slab_atom_Å": 0.14, "wavenumbers_cm-1": "649i 218 278 375 452 509 632 883 1011 1220 1626 3012", "structure_Å": "C1 0.00 0.00 0.79; C2 -0.74 0.93 1.54; H3 -2.43 0.21 1.67; H4 -0.79 0.90 2.64; Ni(s) -0.42 0.29 -1.41; Al(s) 0.08 -1.80 0.04; Al(s) 1.67 0.64 -0.08; Al(s) -2.41 -0.10 0.05; Al(s) -0.84 2.32 0.08"}}, "run_times": ["a search for a fragment's poses with the learned potential PET-MAD (88 atoms): 162 s on 16 vCPUs (AMD EPYC).", "a search for a step's saddles with the learned potential PET-MAD (88 atoms): 990 s on 16 vCPUs (Intel Xeon).", "rev-vdW-DF2 search for a saddle and its ends in our DFT code, with the learned potential PET-MAD choosing the steps (88 atoms): 294 s on 16 vCPUs (AMD EPYC).", "rev-vdW-DF2 relaxation of a slab in our DFT code (84 atoms): 53 s on 16 vCPUs (Intel Xeon).", "rev-vdW-DF2 single point on a slab in our DFT code, with a search for lower electronic states, 3 runs (84 to 88 atoms): 25 to 620 s each on 16 vCPUs (AMD EPYC, Intel Xeon).", "r²SCAN+rVV10 single point on a slab in our DFT code, with a search for lower electronic states, 2 runs (84 to 88 atoms): 206 to 214 s each on 16 vCPUs (Intel Xeon).", "optB88-vdW single point on a slab in our DFT code, with a search for lower electronic states, 2 runs (84 to 88 atoms): 37 to 88 s each on 16 vCPUs (AMD EPYC, Intel Xeon).", "RPBE single point on a slab in our DFT code, with a search for lower electronic states, 2 runs (84 to 88 atoms): 58 to 72 s each on 16 vCPUs (Intel Xeon).", "searches for saddles and their ends with a learned potential, and not DFT (88 atoms): 25 s on one shared H100.", "rev-vdW-DF2 force constants of an adsorbate by finite differences in our DFT code (88 atoms): 846 s on 16 vCPUs (Intel Xeon)."]}